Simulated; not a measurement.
{"formula": "C14H21NO3Si", "space_group": "P-1", "property": "spin–orbit splittings at the band edges", "method": {"name": "r²SCAN with spin–orbit coupling", "program": "dft", "known_error": "In our tests on 11 semiconductors with no atom heavier than tellurium, r²SCAN's split-off energies were typically 5% under the measured ones (in Carrier and Wei, arXiv:cond-mat/0403409), while its gaps are usually too narrow, and its spin splittings have had only one test against measurement (Sakano et al., arXiv:1205.3005)."}, "notes": ["The bands, and so the gap, were made self-consistent with spin–orbit coupling, with no atom moved.", "The crystal has an inversion, which with time reversal keeps every level twofold, so no band's spins are split.", "Coordinates of k are in the reciprocal axes of the conventional cell.", "The remaining notes are on the crystal's structure and ground state.", "In a crystal of molecules, the gap in r²SCAN+rVV10 was typically 35 to 45% narrower than by G₀W₀ in our tests."], "values": {"r²SCAN_gap_without_the_coupling_eV": 2.42, "r²SCAN_gap_with_the_coupling_eV": 2.42, "valence_top_at": "near k = (0.08, 0.17, 0.25)", "conduction_bottom_at": "zone-boundary point k = (0.5, 0, −0.5)", "valence_spin_splitting_meV": 0, "valence_spin_splitting_coefficient_α_eV_Å": 0, "conduction_spin_splitting_meV": 0, "conduction_spin_splitting_coefficient_α_eV_Å": 0}, "structure": {"cell": {"a": 6.944, "b": 7.907, "c": 14.865, "alpha": 97.1, "beta": 96.26, "gamma": 112.82}, "sites": [["N", "2i", 0.1733, 0.1462, 0.4448], ["H", "2i", 0.0543, 0.6742, 0.2533], ["H", "2i", 0.099, 0.6947, 0.6215], ["H", "2i", 0.0759, 0.2994, 0.2585], ["H", "2i", 0.1074, 0.8812, 0.0597], ["H", "2i", 0.1167, 0.9463, 0.179], ["H", "2i", 0.1343, 0.2877, 0.106], ["H", "2i", 0.187, 0.4846, 0.8999], ["H", "2i", 0.2015, 0.7007, 0.8743], ["H", "2i", 0.1271, 0.687, 0.4403], ["H", "2i", 0.2124, 0.3968, 0.5923], ["H", "2i", 0.3023, 0.5676, 0.8044], ["H", "2i", 0.31, 0.091, 0.1225], ["H", "2i", 0.3332, 0.0227, 0.9361], ["H", "2i", 0.3249, 0.2334, 0.9137], ["H", "2i", 0.3564, 0.4558, 0.0635], ["H", "2i", 0.3166, 0.1035, 0.7145], ["H", "2i", 0.369, 0.9058, 0.7292], ["H", "2i", 0.4607, 0.9199, 0.3235], ["H", "2i", 0.4614, 0.4153, 0.2965], ["H", "2i", 0.4525, 0.8709, 0.5551], ["H", "2i", 0.4801, 0.7638, -0.0017], ["Si", "2i", 0.3907, 0.8241, 0.1544], ["C", "2i", 0.043, 0.5403, 0.2166], ["C", "2i", 0.0706, 0.4294, 0.2918], ["C", "2i", 0.1762, 0.5592, 0.8437], ["C", "2i", 0.2136, 0.9457, 0.1258], ["C", "2i", 0.2166, 0.5756, 0.1578], ["C", "2i", 0.2362, 0.4332, 0.1071], ["C", "2i", 0.2726, 0.5404, 0.36], ["C", "2i", 0.2719, 0.6697, 0.4331], ["C", "2i", 0.3557, 0.3764, 0.5858], ["C", "2i", 0.362, 0.2501, 0.5137], ["C", "2i", 0.432, 0.1674, 0.9326], ["C", "2i", 0.4427, 0.0562, 0.7307], ["C", "2i", 0.4598, 0.518, 0.3516], ["C", "2i", 0.4531, 0.7739, 0.4971], ["O", "2i", 0.0096, 0.1684, 0.4554], ["O", "2i", 0.1088, 0.6122, 0.6633], ["O", "2i", 0.1828, 0.0426, 0.3787]], "relaxed_in": "r²SCAN+rVV10", "starting_structure": "a measured one from the Crystallography Open Database"}, "ground_state": {"method": "r²SCAN+rVV10", "program": "dft", "energy_above_hull_meV_per_atom": 315, "magnetic_order": "none"}, "notes_on_the_results": {"notes": ["Without the coupling, neither edge is a threefold level that lies clear of the other bands, so no split-off energy is given.", "The remaining notes are on the crystal's structure and ground state.", "Its volume ends 7% smaller than in the measured structure from which it began. The calculation leaves out thermal and zero-point expansion."]}, "run_times": {"this_property": ["r²SCAN single point, 2 runs (80 atoms): 11 s (18 k-points) and 36 s (72 k-points) on 16 vCPUs (Intel Xeon).", "r²SCAN single point with band energies, 3 runs (80 atoms, 18 k-points): from 29 s (bands at 38 k-points) to 50 s (bands at 96 k-points) on 16 vCPUs (Intel Xeon), summing to 1.9 min.", "r²SCAN+SOC single point with band energies (80 atoms, 18 k-points, with a search for the band edges over many further k-points): 63 s on 16 vCPUs (Intel Xeon).", "Together these used 59 vCPU-minutes."]}}